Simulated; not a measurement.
{"formula": "C12H12N6O8", "space_group": "P2_1/c", "property": "orbital make-up of the electronic states", "method": {"name": "r²SCAN+rVV10, with Löwdin's projections of the states", "program": "our DFT code", "known_error": "In our tests on 61 crystals, our DFT code and VASP agreed within 0.05 eV on a centre and 1 point on a share nine times in ten, but another choice of orbitals often changes a share by 10 to 60% of itself, and typically moves a centre by 0.1 eV, or by 0.3 for an early metal's d and 0.7 for a metal's p."}, "notes": ["Our DFT code projects the states on free atoms' orbitals, made orthogonal by Löwdin's method, and our own script averages over energy, so counts and shares are approximate.", "A shell's centre is the mean energy of the middle 80% of its filled states, over all its element's atoms, and its marks are the means around their 10% and 90% points. Its count includes its share of the bonds, so a formally empty shell has one too.", "Energies are from the valence-band top, and states are counted down to −12 eV. A shell may have gaps between its marks, so its centre is a mean and needn't be a level. Weight in a distant band can pull a mark far out, and the centre too.", "The shares of the highest filled and the lowest empty state are means over any states that are degenerate with them. Those within 0.3 eV can differ, since a flatter band nearby can outweigh that state.", "The rest of the states lies in shells that aren't named, such as most elements' outer s, or in no orbital, as between the atoms.", "The remaining notes are on the crystal's structure and ground state.", "In a crystal of molecules, the gap in r²SCAN+rVV10 was typically 35 to 45% narrower than by G₀W₀ in our tests."], "caution": "Some of these results are doubtful; see the notes after them.", "structure": {"cell": {"a": 5.175, "b": 6.324, "c": 21.667, "beta": 99.14}, "sites": [["C", "4e", 0.0546, 0.2311, 0.3337], ["C", "4e", 0.1376, 0.5769, 0.3837], ["C", "4e", 0.3149, 0.8687, 0.8376], ["C", "4e", 0.3248, 0.0065, 0.5401], ["C", "4e", 0.3675, 0.1814, 0.506], ["C", "4e", 0.3955, 0.0496, 0.8004], ["H", "4e", 0.135, 0.6438, 0.5984], ["H", "4e", 0.1896, 0.0075, 0.5735], ["H", "4e", 0.2094, 0.7452, 0.3044], ["H", "4e", 0.2717, 0.1689, 0.0109], ["H", "4e", 0.2962, 0.1528, 0.2696], ["H", "4e", 0.4879, 0.7148, 0.3607], ["O", "4e", 0.0677, 0.5655, 0.1711], ["O", "4e", 0.0933, 0.6986, 0.4244], ["O", "4e", 0.4126, 0.656, 0.5647], ["O", "4e", 0.4172, 0.5426, 0.7277], ["N", "4e", 0.0156, 0.1159, 0.8763], ["N", "4e", 0.246, 0.2275, 0.7978], ["N", "4e", 0.4564, 0.6761, 0.0341]], "relaxed_in": "r²SCAN+rVV10", "starting_structure": "a measured one from the Crystallography Open Database"}, "values": {"filled_shells": {"C 2p": {"electrons_per_atom": 2.3, "centre_eV": -6.01, "lower_mark_eV": -10.2, "upper_mark_eV": -2.1}, "H 1s": {"electrons_per_atom": 0.6, "centre_eV": -6.57, "lower_mark_eV": -10.0, "upper_mark_eV": -4.0}, "O 2p": {"electrons_per_atom": 4.6, "centre_eV": -3.07, "lower_mark_eV": -6.9, "upper_mark_eV": -0.6}, "N 2p": {"electrons_per_atom": 3.4, "centre_eV": -6.27, "lower_mark_eV": -11.1, "upper_mark_eV": -1.2}}, "shares_within_0.3_eV_of_the_valence_band_top_percent": {"O 2p": 70, "C 2p": 15, "N 2p": 14, "the rest": 1}, "shares_within_0.3_eV_of_the_conduction_band_bottom_percent": {"N 2p": 41, "C 2p": 31, "O 2p": 23, "H 1s": 1, "the rest": 4}, "shares_of_the_highest_filled_state_percent": {"O 2p": 70, "C 2p": 14, "N 2p": 14, "the rest": 1}, "shares_of_the_lowest_empty_state_percent": {"N 2p": 41, "C 2p": 30, "O 2p": 24, "H 1s": 1, "the rest": 4}}, "ground_state": {"method": "r²SCAN+rVV10", "program": "our DFT code", "energy_above_hull_meV_per_atom": 236, "magnetic_order": "none"}, "notes_on_the_results": {"notes": ["What a shell has below the lowest energy that is counted, as in the 2s bands of N, O and F, is left out, so its count can be short. That limit may run through a band here, so the marks and centres of C 2p, H 1s and N 2p may depend on it.", "The remaining notes are on the crystal's structure and ground state.", "Its volume ends 7% smaller than in the measured structure from which it began. The calculation leaves out thermal and zero-point expansion."]}, "run_times": {"this_property": ["Our DFT code, r²SCAN+rVV10 single point with density of states (76 atoms, 60 k-points, 297-point k-mesh for the density of states): 2.1 min on 16 vCPUs (Intel Xeon)."]}}